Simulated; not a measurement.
{"property": "core-level binding energies and their shifts (XPS)", "surface": "hydroxylated monoclinic HfO₂(-111), with 2.3 terminal OH and 2.3 bridging OH per nm²", "species": "SiHMe3 (trimethylsilane), adsorbed whole. 1 of its H is bonded to 1 Hf of the surface.", "structure_from": "r²SCAN+rVV10 in our DFT code relaxed it, after a search with a learned potential. It's the lowest structure found in which the adsorbate stays whole, and its reactions, which may lead lower, weren't searched for. In that functional it lies at -0.80 eV from the clean slab and the free adsorbate.", "series": ["Core levels after adsorption of trimethylsilyl compounds, Me3SiX, on hydroxylated monoclinic HfO₂(-111), with 2.3 terminal OH and 2.3 bridging OH per nm², changing the group X", "Core levels after adsorption of the methylsilanes on hydroxylated monoclinic HfO₂(-111), with 2.3 terminal OH and 2.3 bridging OH per nm², changing the number of methyl groups", "Core levels after adsorption of SiHMe3 on hydroxylated crystalline oxides, changing the oxide", "Core levels after adsorption of SiHMe3 on hydroxylated HfO₂, changing its form and face", "Core levels after adsorption of SiHMe3 on the metals, nitrides and oxides that meet in selective deposition, changing the surface", "Core levels after adsorption of SiHMe3 on monoclinic HfO₂(-111), changing how the surface is ended"], "slab": "The slab was cut from the bulk crystal, with 3 trilayers, of which the lowest is held. Water was split on it, at places that were sought with the learned potential PET-MAD and ranked in r²SCAN+rVV10. Its back has the same ending, which is held too. Here its cell has 22 H, 78 O, 36 Hf, Si and 3 C in all, on 1.31 nm², which makes 0.76 of the added species per nm². A terminal OH can lean over to bridge two Hf at almost no change of energy, so an adsorbate can move it. On the like face of ZrO₂ every OH is bridging.", "definition": "A binding energy is the energy that takes one electron out of that atom's core shell, with the other electrons relaxed and the nuclei held, as in the main line of an X-ray photoelectron spectrum (XPS). It counts from the clean face's vacuum level, with the substrate's own lines held where they are on the clean face, as spectra are aligned in practice. A measured spectrum counts from the sample's Fermi level, and so lies several eV lower, so it's the distances between the lines here, the substrate's included, that compare with one. A shift is this line less the other, so that a positive one is a higher binding energy. Its initial-state part is the change in the depth of the shell's Kohn–Sham level without a hole, and its final-state part is the rest, which is negative where the hole is better screened. Satellites, multiplets and vibrations are left out.", "method": "Plane-wave PAW DFT in VASP 6.6.1, in r²SCAN, HSE06 and PBEsol, all on that one structure, with a cutoff of 450 eV, real-space projectors, Gaussian smearing of 0.05 eV, the Γ point, and the Coulomb kernel cut off across the vacuum. The PAW files are H, O, Hf_sv_GW, Si_GW and C. Each energy is the difference of two self-consistent total energies, with and without the hole (ΔSCF). The hole is spherical and has no spin, and the rest of the core is frozen. The runs have no spin. The electron leaves the slab. Our own classical correction turns the thin slab, with a hole in every cell, into a thick solid with one hole. It treats the hole as a charge in a layered dielectric (after Komsa and Pasquarello, Phys. Rev. Lett. 110, 095505, 2013), whose permittivity is the slab's own answer to a field in r²SCAN. With a hole the bands' fillings are held, with few or no empty bands, so VASP's warnings of too few bands and of their order are expected. The energy is minimised until a step gains under 3 meV, or for at most 16 steps (twice, if those still gain over 30), in PBEsol from the ground state's orbitals, and then in each other functional from the last one's. That aims at the state which grows out of the ground state, though where the hole pulls an empty level down, electrons can drift into it. Charges are Bader's, from critic2, and count the hole's own. They're only a rough guide to a shift, since a hole makes its atom's basin swell, and the border between two atoms of one element moves easily. So a species' gain of Bader electrons overstates what the hole draws from the slab, most of all where its atom is bonded to the surface. A bond here is a distance within about 0.4 Å of the sum of two covalent radii.", "scale": "The calculation gives only differences, so each functional is made to match one measured line of each element, which no shift depends on: Si 2p3/2 at 107.1 eV in SiH4 gas (our estimate from the 107.3 eV that Ozaki et al., 2016 give for Si 2p, which we take for the doublet's centre); C 1s at 290.84 eV in CH4 gas (as given by Wang and Chong, 2025); Hf 4f7/2 at 14.2 eV from the Fermi level in hafnium (as given by the X-Ray Data Booklet), with HSE06 made to match r²SCAN on HfCl4 gas instead; O 1s at 539.9 eV in H2O gas (as given by Ozaki et al., 2016). ", "known_errors": "Our lab check was on OH, water and small molecules on oxides, half of them on TiO₂. r²SCAN missed 14 measured shifts between two lines of one element in one sample by 0.30 eV on average, or 11% of their mean size (HSE06 by 0.31 eV and PBEsol by 0.29 eV), and by 1.1 at most, and had the right sign in 14 of the 14 of 0.2 eV or more. It missed 4 distances between lines of unlike elements by 0.34 eV on average, or 0.16% (HSE06 by 0.26 eV and PBEsol by 0.53 eV), and by 0.5 at most. That met our own marks. It had no case like this one, with such a species on this sort of substrate, so these values' errors may be larger. A transition metal's own line in a compound is less sure: r²SCAN missed 6 measured shifts of Ti, Cr, Fe and Co between gases by 0.45 eV on average, or 18% (HSE06 by 0.30 eV). The scale of Hf is set in a metallic crystal, and carries over to other materials less well. On such scales r²SCAN's binding energies of gases were off from measurements by -0.1 to +0.1 eV for Sn, -1.2 to -0.3 eV for Ti, -1.1 to -0.3 eV for Cr, +0.3 to +0.4 eV for Fe and +0.2 to +0.9 eV for Co (at most 0.3%), and no other element was tested. A distance between such a line and another element's has that error too, and shifts between like compounds should be surer. On the molecules by which we chose the PAW files, r²SCAN's shifts differed on average from those of all-electron PySCF, whose whole core relaxes, by 0.18 eV for Si (7%; 6 molecules; 0.11 eV in the final-state part alone), 0.05 eV for C (1%; 10 molecules; 0.03 eV in the final-state part alone), 0.04 eV for Hf (2%; 3 molecules; 0.25 eV in the final-state part alone) and 0.03 eV for O (2%; 8 molecules; 0.05 eV in the final-state part alone). In tests on a few insulators and semiconductors, a line moved by 0.03 eV on average and 0.16 at most with the holes twice as far apart, at the same coverage (21 holes, in PBEsol); by 0.03 eV on average and 0.10 at most with a thicker slab (9 holes, in PBEsol); by 0.01 eV on average and 0.08 at most with a finer k-mesh (15 holes, in PBEsol); by 0.03 eV on average and 0.13 at most with a cutoff of 600 eV and exact projectors (9 holes, in r²SCAN). Between our thin slabs of one compound, the distance of the substrate's own lines from each other varies by up to about 0.4 eV (0.7 in SrTiO₃). No shift of a surface species from a free molecule was checked against measurements, and such a one also has the error of the face's vacuum level. The lines are for this coverage, and include the field of the species in the other cells. In three PBEsol tests outside metals, a quarter of the coverage moved a line by 0.14 to 0.37 eV, or 14 to 27% of the species' change to the vacuum level. A line also depends on its structure: bonds 0.02 Å shorter moved one molecule's Hf 4f by 0.22 eV.", "substrate": {"about": "Its own lines are of a hole on one atom near the clean slab's middle, which is only 5 Å under its outermost atoms, moved by their initial-state shifts to the mean of that element's atoms there.", "binding_energy_eV": {"Hf 4f7/2": {"r²SCAN": 21.33, "HSE06": 21.31, "PBEsol": 20.97}, "O 1s": {"r²SCAN": 535.2, "HSE06": 535.2, "PBEsol": 535.35}}, "standard_deviation_of_those_atoms'_levels_in_r²SCAN_eV": {"Hf": 0.05, "O": 0.21}, "electronic_permittivity_in_the_slab's_middle_in_r²SCAN": 4.5, "change_of_the_vacuum_level_from_the_clean_face's_in_r²SCAN_eV": -0.44}, "lines": [{"line": "Si 2p3/2", "atom": "Si1", "which_is": "Si in SiHMe3, bonded to H and 3 C", "atoms_like_it_with_itself": 1, "bond_lengths_ang": {"H": [1.52], "C": [1.86, 1.86, 1.87]}, "height_over_the_clean_face's_outermost_heavy_atom_ang": 1.7, "binding_energy_eV": {"r²SCAN": 105.78, "HSE06": 105.83, "PBEsol": 105.72}, "shifts": [{"from": "free SiHMe3's Si bonded to H and 3 C", "eV": {"r²SCAN": -0.19, "HSE06": -0.16, "PBEsol": -0.27}, "initial-state_part_in_r²SCAN_eV": 1.01, "final-state_part_in_r²SCAN_eV": -1.2}], "in_r²SCAN": {"bader_charge_without_and_with_the_hole_e": [2.75, 1.81], "species'_gain_of_bader_electrons_with_the_hole": 0.12, "correction_for_the_hole's_images_already_included_eV": 2.84}}, {"line": "C 1s", "atom": "C2", "which_is": "C in SiHMe3, bonded to 3 H and Si", "atoms_like_it_with_itself": 3, "bond_lengths_ang": {"H": [1.09, 1.09, 1.09], "Si": [1.86]}, "height_over_the_clean_face's_outermost_heavy_atom_ang": 3.0, "binding_energy_eV": {"r²SCAN": 289.59, "HSE06": 289.62, "PBEsol": 289.6}, "shifts": [{"from": "free SiHMe3's C bonded to 3 H and Si", "eV": {"r²SCAN": -0.33, "HSE06": -0.31, "PBEsol": -0.38}, "initial-state_part_in_r²SCAN_eV": 0.59, "final-state_part_in_r²SCAN_eV": -0.92}], "in_r²SCAN": {"bader_charge_without_and_with_the_hole_e": [-0.75, -1.41], "species'_gain_of_bader_electrons_with_the_hole": 0.08, "range_of_the_like_atoms'_initial-state_shifts_from_this_one_eV": [-0.14, 0.05], "correction_for_the_hole's_images_already_included_eV": 3.03}}, {"line": "Hf 4f7/2", "atom": "Hf3", "which_is": "surface Hf bonded to 6 O and H", "atoms_like_it_with_itself": 1, "bond_lengths_ang": {"O": [2.02, 2.06, 2.14, 2.15, 2.17, 2.24], "H": [2.17]}, "height_over_the_clean_face's_outermost_heavy_atom_ang": -1.6, "binding_energy_eV": {"r²SCAN": 21.52, "HSE06": 21.53, "PBEsol": 21.14}, "shifts": [{"from": "the substrate's own line", "eV": {"r²SCAN": 0.19, "HSE06": 0.22, "PBEsol": 0.17}, "initial-state_part_in_r²SCAN_eV": 0.14, "final-state_part_in_r²SCAN_eV": 0.05}], "in_r²SCAN": {"bader_charge_without_and_with_the_hole_e": [2.64, 2.77], "correction_for_the_hole's_images_already_included_eV": 2.38}}], "agreement_of_the_functionals": {"shifts_whose_sign_they_agree_on": 3, "shifts_whose_sign_they_disagree_on": 0, "their_mean_span": "0.08 eV, or 33% of the shifts' mean size"}, "clean_face's_top_atoms'_binding_energies_in_r²SCAN_eV": ["Hf bonded to 7 O, 1.9 Å deep: 21.28", "Hf bonded to 7 O, 2.2 Å deep: 21.59", "Hf bonded to 6 O, 1.9 Å deep: 21.52"], "structure": {"about": "In Å, with z along the outward normal. The atoms with lines are numbered, and the rest of the species and the slab's nearest atoms follow.", "cell_ang": [[11.87, 0.0, 0.0], [-4.945, 11.033, 0.0], [0.0, 0.0, 25.0]], "atoms": ["Si1 0.00 0.00 0.00", "C2 0.92 -0.95 1.31", "Hf3 0.61 -0.93 -3.35", "H 0.20 -0.87 -1.23", "C -1.83 0.05 0.29", "H -2.35 0.58 -0.52", "H -2.05 0.57 1.22", "H -2.26 -0.95 0.36", "C 0.76 1.69 -0.25", "H 0.06 2.34 -0.78", "H 1.71 1.62 -0.79", "H 0.97 2.15 0.72", "H 1.98 -1.01 1.06", "H 0.84 -0.45 2.28", "H 0.54 -1.96 1.42", "O 1.60 -1.86 -4.85", "O 1.87 0.67 -3.64", "O -1.18 -0.89 -4.52", "O 2.35 -1.71 -2.36", "O -0.32 -2.86 -3.06", "O -0.49 0.97 -2.92", "O 3.62 0.61 -1.69", "H -1.23 4.28 -1.18", "O -3.30 1.99 -2.35", "H -2.79 2.75 -1.97", "H 2.86 -0.98 -1.94", "H -1.84 -3.12 -1.21", "Hf 0.77 2.50 -3.64", "O -2.66 -3.05 -1.71", "H 4.45 0.57 -1.20", "O -2.03 4.29 -1.72", "O 0.33 4.53 -3.04", "O 2.79 3.05 -3.44", "Hf 3.35 -2.72 -3.94", "O -3.48 -0.63 -3.44", "Hf -2.39 -2.48 -3.65", "Hf -2.26 0.95 -3.96", "O 0.50 -0.31 -6.83"]}, "run_times": ["the ground state of a slab in VASP, in PBEsol and then r²SCAN and then HSE06, with its answer to a field (140 atoms): 3,978 s on 16 vCPUs (AMD EPYC).", "a core hole of a slab in VASP, in PBEsol and then r²SCAN and then HSE06, 3 runs (140 atoms): 2,516 to 3,524 s each on 16 vCPUs (AMD EPYC, Intel Xeon)."]}